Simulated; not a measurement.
{"formula": "V6CrGa", "space_group": "Amm2", "property": "orbital make-up of the electronic states", "method": {"name": "r²SCAN, with Löwdin's projections of the states", "program": "our DFT code", "known_error": "In our tests on 61 crystals, our DFT code and VASP agreed within 0.05 eV on a centre and 1 point on a share nine times in ten, but another choice of orbitals often changes a share by 10 to 60% of itself, and typically moves a centre by 0.1 eV, or by 0.3 for an early metal's d and 0.7 for a metal's p."}, "notes": ["Our DFT code projects the states on free atoms' orbitals, made orthogonal by Löwdin's method, and our own script averages over energy, so counts and shares are approximate.", "A shell's centre is the mean energy of the middle 80% of its filled states, over all its element's atoms, and its marks are the means around their 10% and 90% points. Its count includes its share of the bonds, so a formally empty shell has one too.", "Energies are from the Fermi level, and states are counted down to −17 eV. A shell may have gaps between its marks, so its centre is a mean and needn't be a level. Weight in a distant band can pull a mark far out, and the centre too.", "Densities of states are of both spins, and are converged to about 5%, except beside narrow peaks and in dips. Those at the Fermi level are averaged over about 0.1 eV, so beside a steep edge they take in its tail.", "The rest of the states lies in shells that aren't named, such as most elements' outer s, or in no orbital, as between the atoms. Most metals' empty p shells aren't projected on, so their neighbours' counts and shares take in part of that weight.", "The remaining notes are on the crystal's structure and ground state.", "r²SCAN puts the magnetic metals Cr, Fe and Co too low in energy beside many of their compounds, so one that has been made can seem unstable, most of all where that element is among its competing phases."], "caution": "The crystal's structure or ground state is in some doubt; see the notes after the results.", "values": {"filled_shells": {"V 3d": {"electrons_per_atom": 4.0, "centre_eV": -1.46, "lower_mark_eV": -3.2, "upper_mark_eV": -0.3}, "Cr 3d": {"electrons_per_atom": 5.2, "centre_eV": -1.61, "lower_mark_eV": -3.1, "upper_mark_eV": -0.5}, "Ga 4s": {"electrons_per_atom": 1.2, "centre_eV": -7.35, "lower_mark_eV": -8.4, "upper_mark_eV": -3.9}, "Ga 4p": {"electrons_per_atom": 2.8, "centre_eV": -2.96, "lower_mark_eV": -4.9, "upper_mark_eV": -0.8}}, "states_at_the_fermi_level_per_eV_per_atom": 1.1, "mean_states_per_eV_per_atom_in_ranges_from_the_fermi_level": {"−1.5 to 0 eV": 1.49, "−0.3 to 0 eV": 1.14, "0 to 0.3 eV": 0.93, "0 to 1.5 eV": 0.8}, "shares_at_the_fermi_level_percent": {"V 3d": 74, "Cr 3d": 11, "Ga 4p": 3, "the rest": 11}, "states_at_the_fermi_level_per_eV_per_atom_of_its_element": {"V 3d": 1.09, "Cr 3d": 0.97, "Ga 4s": 0.034, "Ga 4p": 0.27}}, "structure": {"cell": {"a": 4.146, "b": 5.97, "c": 8.508}, "sites": [["V", "2a", 0, 0, 0], ["V", "2b", 0.5, 0, 0.2548], ["V", "4d", 0, 0.2298, 0.2562], ["V", "4e", 0.5, 0.2446, 0.5051], ["Cr", "2a", 0, 0, 0.512], ["Ga", "2b", 0.5, 0, 0.7578]], "relaxed_in": "r²SCAN", "starting_structure": "a calculated one from the Alexandria database"}, "ground_state": {"method": "r²SCAN", "program": "our DFT code", "energy_above_hull_meV_per_atom": 69, "magnetic_order": "antiferromagnetic", "kind_of_order_is_decided_in_this_method": false}, "notes_on_the_results": {"notes": ["Within 1.5 eV of the Fermi level the density of states, per eV and atom and averaged over about 0.1 eV, is highest (1.95) at −1.00 eV. It stays above half of that from −1.78 to +0.18 eV, which reaches beyond those 1.5 eV. Within 1.5 eV of the Fermi level it is lowest (0.37) at +0.45 eV.", "The remaining notes are on the crystal's structure and ground state.", "Another structure of this formula, one from OQMD in space group Pm-3, lies 36 meV per atom below the crystal.", "The magnetic order is undecided, since the lowest states are too close to rank with confidence. DFT often gives a metal weak moments that the real one lacks, so this one's may not be real."]}, "run_times": {"this_property": ["Our DFT code, r²SCAN single point with density of states (16 atoms, 216 k-points, 1,408-point k-mesh for the density of states, spin-polarised): 7.2 min on 16 vCPUs (Intel Xeon)."]}}